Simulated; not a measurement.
{"material": "amorphous Ta₀.₆Ti₀.₄O₁.₆₇N₀.₄₂ on GaN", "family": "amorphous insulators on GaN and silicon carbide", "design": {"channel": "GaN", "host": "Ta", "guest": "Ti", "share": 0.4, "nitrogen": 0.2}, "what": "band alignment of amorphous Ta₀.₆Ti₀.₄O₁.₆₇N₀.₄₂ on GaN(0001)", "method": "The line-up is the mean of 10 stacks in r²SCAN, and the insulator's edges are the median of 6 vibrating cells in dielectric-dependent PBE0. All were quenched with the learned potential PET-MAD. The channel's edges are HSE06's, with spin–orbit coupling. The code is our DFT code, but for the channel's lattice and spin–orbit shift and the permittivity, which are VASP's. The interfaces are abrupt, with no interlayer. A stack has a gap if r²SCAN gives it over 0.3 eV at its one k-point. The others are averaged in, and the barriers are unsound if they are the majority. The optical permittivity is from r²SCAN in VASP.", "check_against_measurements": {"summary": "Barriers for holes were compared with 18 photoemission values from three groups, mostly of simple oxides on GaN. A change of insulator within one group's values was 0.63 eV off, against 1.03 eV for predicting no change, but among the metal oxides alone it was hardly better than predicting no change. Barriers for electrons failed the same check (1.6 eV off, no better than no change), and oxynitrides, the interface's own dipole and the other properties are unchecked.", "properties": {"barrier for holes": {"bar": "missed, with an error in a change of 0.63 eV, where 0.5 was allowed and predicting no change gives 1.03", "least_change_taken_as_resolved": "0.65 eV"}}, "failed": {"barrier for electrons": "an error in a change of 1.63 eV, against a bar of 0.50 and 1.60 for predicting no change"}}, "known_limit": "Against 12 measured cases on GaN and SiC, ten of this method's conduction edges were within about 0.8 eV, as often high as low. MgO's was about 3 eV too low, and that of an oxide of Al and Ti 1.5 eV too high. So a change in the barrier for electrons between insulators was no better than predicting none.", "caveats": ["By our own rule, a cell is partly crystallised if its cations' strongest Bragg peak is over half a perfect crystal's. Glassy ones have 0.15 to 0.4 of it, and some lie between.", "The hybrid's gaps of these glasses can miss those of real films by about 2 eV either way. Silica's is 9.9 eV against a measured 8.9 (Afanas'ev and Stesmans, 2000), and MgO's barriers on GaN are 2.3 eV for holes and 0.1 for electrons, against a measured 1.2 and 2.8 (Supardan and colleagues, 2019)."], "against_photoemission": "This very pair wasn't compared. In the check's Ta₂O₅ on GaN, the insulator's conduction edge over the channel's valence edge is 0.78 eV above one group's measured value, and the barrier for holes is 0.44 eV above one group's measured value. Nitrogen moves the valence edge, and this design may miss by another amount.", "percent_of_stacks_with_a_gap": 100.0, "channel_gap_ev": 3.154, "values": {"electron_barrier_ev": 0.686, "hole_barrier_ev": 0.261, "insulator_gap_ev": 4.1, "density_g_cm3": 6.099, "optical_permittivity": 4.969}, "standard_errors_of_sampling": {"electron_barrier_ev": 0.071, "hole_barrier_ev": 0.095, "insulator_gap_ev": 0.072, "density_g_cm3": 0.063, "optical_permittivity": 0.11}, "partly_crystallised_but_counted_with_the_rest": {"stacks": "1 of 10", "cells_of_the_glass": "0 of 6"}, "definitions": "The barrier for holes is the channel's valence edge less the insulator's, and that for electrons is the insulator's conduction edge less the channel's. By our own rule, the glass's valence edge passes over one filled level for every 20 anions, which in oxides usually puts it 0.2 to 0.7 eV under the highest, and with nitrogen can put it further. Its conduction edge passes over up to as many empty levels that are spread over fewer than ten atoms.", "run_times": ["r²SCAN and HSE06 on the channel's crystal in our DFT code (4 atoms): 11 s on 16 vCPUs (Intel Xeon).", "melt, quench and vibrations of the glass with PET-MAD, 6 runs (102 atoms): 1,870 to 2,064 s each on 4 vCPUs (AMD EPYC).", "r²SCAN relaxation of the glass in our DFT code, 6 runs (102 atoms): 342 to 1,065 s each on 16 vCPUs (Intel Xeon).", "levels of the glass in our DFT code, once with HSE06 and twice with dielectric-dependent PBE0, 6 runs (102 atoms): 423 to 748 s each on 16 vCPUs (Intel Xeon).", "melt and quench of the insulator on the channel with PET-MAD, 10 runs (284 atoms): 1,243 to 2,596 s each on 16 vCPUs (AMD EPYC).", "r²SCAN relaxation of the stack in our DFT code, 10 runs (374 atoms): 586 to 868 s each on 16 vCPUs (Intel Xeon)."]}